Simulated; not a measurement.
{"material": "amorphous Zr₀.₇La₀.₃O₁.₈₅ on Si", "family": "amorphous insulators on silicon, germanium and other cubic channels", "design": {"channel": "Si", "host": "Zr", "guest": "La", "share": 0.3, "nitrogen": 0}, "what": "one periodic stack of amorphous Zr₀.₇La₀.₃O₁.₈₅ and Si(001), with two interfaces", "formula": "La12Zr28O90Si88", "method": "A stack is periodic, with two abrupt interfaces on Si(001), and has no native oxide, interlayer, hydrogen or fixed charge. The insulator has just enough extra anions to take the electrons of the faces' cut bonds. The insulator was melted and quenched between the faces by the learned potential PET-MAD, with every mass set to 25 u, under restraints that keep the channel whole, its back bonds free of anions, the anions apart and the film unpolarised. Then r²SCAN relaxed it for up to about eight steps at one k-point, with the channel's inner planes held, and lined up the two sides by the potentials at their atoms. The insulator's edges are medians over 6 cells of the glass alone, which PET-MAD quenched and r²SCAN relaxed. They are from PBE0 with 1/ε∞ of exact exchange, in one snapshot of PET-MAD's zero-point and 300 K vibrations. The channel's edges are HSE06's at r²SCAN's lattice, with the valence edge raised as spin–orbit coupling raises r²SCAN's. The code is our DFT code, but for the channel's lattice and spin–orbit shift and the glass's ε∞, which are VASP's.", "check_against_measurements": {"summary": "This method failed its check, against internal photoemission from one group on 12 channels and photoemission from seven groups on silicon. Between channels, a change in the insulator's conduction edge over the channel's valence edge was 0.68 eV off (root mean square), where 0.5 was allowed and predicting no change gives 0.70. A change of insulator was 0.69 eV off for electrons, against 0.64, and 0.87 for holes, against 0.92. Without silica, both were about twice as far off as predicting no change. Against internal photoemission, the conduction edges of insulators other than silica lay 0.5 eV too low on silicon, on average, and 0.5 eV too high on germanium. Barriers for holes were 0.7 eV too high on average, and Al₂O₃'s and HfO₂'s on silicon 0.9 to 2.3 eV too high. Nine of the alloy channels weren't compared, SiGe among them. The channel's gap, which the barrier for electrons subtracts, is unchecked, as are the density, the permittivity and the bonds.", "properties": {}}, "caveats": ["The potential feels no long-range field, and it sets where the ions near the interface end up, and so the interface's dipole. Melting eight pairs again in r²SCAN moved their mean barriers by up to 0.7 eV, and the standard errors leave that out.", "A stack has a gap if r²SCAN gives it over 0.3 eV at its one k-point. The others are averaged in, and the mean is unsound if they are the majority.", "By our own rule, a cell is partly crystallised if its cations' strongest Bragg peak is over half a perfect crystal's. Glassy ones have 0.15 to 0.4 of it, and some lie between.", "The hybrid's gaps of these glasses can miss those of real films by about 2 eV either way. Silica's is 9.9 eV against a measured 8.9 (Afanas'ev and Stesmans, 2000)."], "why_null": "On silicon, melts by this potential put the conduction edges of Al₂O₃, AlN and ZrO₂ 0.9 to 1.7 eV below those from internal photoemission, so such melts' barriers are left null where the cations are mostly Al or mostly Zr.", "against_photoemission": "This very pair wasn't compared. In the check's ZrO₂ on Si, the insulator's conduction edge over the channel's valence edge is 0.57 eV below the median of 3 series of measurements (whose values span 1.0 eV), and the barrier for holes is 0.30 eV above the median of 3 series of measurements (whose values span 0.6 eV). This design may miss by another amount.", "this_stack": {"electron_barrier_ev": null, "hole_barrier_ev": null, "r2scan_gap_at_one_k_point_ev": 0.082}, "mean_of_all_stacks": {"electron_barrier_ev": null, "hole_barrier_ev": null, "percent_with_a_gap": 80.0}, "partly_crystallised": false, "strongest_bragg_peak_of_the_cations": 0.253, "mean_atom_of_the_channel_faces": {"bonds_to_insulator_anions": 1.75, "bonds_to_insulator_cations": 0.0, "bonds_along_the_face": 0.25, "share_with_under_four_bonds": 0.0}, "largest_force_left_ev_angstrom": 0.056, "quench_ps": 13.8, "structure_from_learned_potential": {"lattice_angstrom": [[10.88, 0.0, 0.0], [0.0, 10.88, 0.0], [0.0, 0.0, 32.134]], "sites_fractional": [["Si", 0.0177, 0.0355, 0.4222], ["Si", 0.2258, 0.2412, 0.4207], ["Si", 0.9583, 0.4605, 0.4233], ["Si", 0.2606, 0.7845, 0.4292], ["Si", 0.4784, 0.9865, 0.4272], ["Si", 0.8068, 0.2927, 0.4195], ["Si", 0.5245, 0.5129, 0.4292], ["Si", 0.7294, 0.725, 0.4234], ["Si", 0.118, 0.3809, 0.3797], ["Si", 0.3743, 0.1271, 0.382], ["Si", 0.1253, 0.8829, 0.3818], ["Si", 0.3724, 0.6269, 0.3884], ["Si", 0.6321, 0.3777, 0.3834], ["Si", 0.8791, 0.1329, 0.377], ["Si", 0.6214, 0.8756, 0.3838], ["Si", 0.8733, 0.6204, 0.3814], ["Si", 0.004, 0.2538, 0.3358], ["Si", 0.2516, 0.0025, 0.3384], ["Si", 0.0004, 0.7513, 0.3404], ["Si", 0.2524, 0.5055, 0.341], ["Si", 0.503, 0.2523, 0.3407], ["Si", 0.7481, 0.9993, 0.3399], ["Si", 0.4968, 0.7481, 0.3411], ["Si", 0.7494, 0.5001, 0.338], ["Si", 0.125, 0.125, 0.2962], ["Si", 0.375, 0.375, 0.2962], ["Si", 0.125, 0.625, 0.2962], ["Si", 0.375, 0.875, 0.2962], ["Si", 0.625, 0.125, 0.2962], ["Si", 0.875, 0.375, 0.2962], ["Si", 0.625, 0.625, 0.2962], ["Si", 0.875, 0.875, 0.2962], ["Si", 0.0, 0.0, 0.2539], ["Si", 0.25, 0.25, 0.2539], ["Si", 0.0, 0.5, 0.2539], ["Si", 0.25, 0.75, 0.2539], ["Si", 0.5, 0.0, 0.2539], ["Si", 0.75, 0.25, 0.2539], ["Si", 0.5, 0.5, 0.2539], ["Si", 0.75, 0.75, 0.2539], ["Si", 0.125, 0.375, 0.2116], ["Si", 0.375, 0.125, 0.2116], ["Si", 0.125, 0.875, 0.2116], ["Si", 0.375, 0.625, 0.2116], ["Si", 0.625, 0.375, 0.2116], ["Si", 0.875, 0.125, 0.2116], ["Si", 0.625, 0.875, 0.2116], ["Si", 0.875, 0.625, 0.2116], ["Si", 0.0, 0.25, 0.1693], ["Si", 0.25, 0.0, 0.1693], ["Si", 0.0, 0.75, 0.1693], ["Si", 0.25, 0.5, 0.1693], ["Si", 0.5, 0.25, 0.1693], ["Si", 0.75, 0.0, 0.1693], ["Si", 0.5, 0.75, 0.1693], ["Si", 0.75, 0.5, 0.1693], ["Si", 0.125, 0.125, 0.127], ["Si", 0.375, 0.375, 0.127], ["Si", 0.125, 0.625, 0.127], ["Si", 0.375, 0.875, 0.127], ["Si", 0.625, 0.125, 0.127], ["Si", 0.875, 0.375, 0.127], ["Si", 0.625, 0.625, 0.127], ["Si", 0.875, 0.875, 0.127], ["Si", 0.9996, 0.0059, 0.083], ["Si", 0.2482, 0.2491, 0.0806], ["Si", 0.0067, 0.4966, 0.0824], ["Si", 0.2447, 0.7526, 0.0866], ["Si", 0.5024, 0.0043, 0.0831], ["Si", 0.7496, 0.2482, 0.0839], ["Si", 0.4988, 0.5051, 0.0864], ["Si", 0.7486, 0.7509, 0.0838], ["Si", 0.1246, 0.373, 0.0335], ["Si", 0.3844, 0.1303, 0.0379], ["Si", 0.1349, 0.8836, 0.0429], ["Si", 0.3733, 0.6334, 0.046], ["Si", 0.6269, 0.3846, 0.0455], ["Si", 0.872, 0.127, 0.0379], ["Si", 0.6232, 0.8762, 0.0398], ["Si", 0.8866, 0.6332, 0.0432], ["Si", 0.9582, 0.2763, 0.9903], ["Si", 0.2933, 0.9659, 0.9992], ["Si", 0.0001, 0.7729, 1.0], ["Si", 0.2843, 0.4925, 0.999], ["Si", 0.4975, 0.2841, 0.9979], ["Si", 0.775, 0.9704, 0.9958], ["Si", 0.454, 0.7895, 0.0019], ["Si", 0.7619, 0.5025, 0.0041], ["O", 0.853, 0.0983, 0.8155], ["O", 0.0394, 0.7562, 0.8677], ["La", 0.7074, 0.7684, 0.9172], ["O", 0.8007, 0.0676, 0.5503], ["Zr", 0.8909, 0.1538, 0.6813], ["La", 0.794, 0.4104, 0.9083], ["O", 0.2069, 0.2793, 0.8923], ["O", 0.7169, 0.3469, 0.7802], ["O", 0.309, 0.7693, 0.5825], ["O", 0.0152, 0.3088, 0.6626], ["Zr", 0.3728, 0.3496, 0.5132], ["Zr", 0.4557, 0.5577, 0.9223], ["O", 0.7613, 0.8246, 0.5462], ["Zr", 0.1253, 0.3926, 0.8506], ["Zr", 0.9431, 0.6785, 0.6149], ["O", 0.5755, 0.2427, 0.959], ["Zr", 0.894, 0.2638, 0.7961], ["O", 0.7036, 0.5595, 0.9623], ["O", 0.2737, 0.3953, 0.8122], ["Zr", 0.9474, 0.7096, 0.7356], ["O", 0.3245, 0.5697, 0.88], ["O", 0.0422, 0.1619, 0.5957], ["Zr", 0.6166, 0.6757, 0.6431], ["O", 0.3, 0.7457, 0.7876], ["Zr", 0.5278, 0.382, 0.7857], ["O", 0.8056, 0.6073, 0.8826], ["O", 0.6065, 0.617, 0.5781], ["O", 0.5888, 0.8771, 0.6354], ["O", 0.3642, 0.6137, 0.7188], ["Zr", 0.4515, 0.7875, 0.7415], ["La", 0.6557, 0.1715, 0.5134], ["O", 0.217, 0.0909, 0.7547], ["O", 0.5283, 0.0429, 0.4698], ["O", 0.4793, 0.2571, 0.8309], ["O", 0.5827, 0.7344, 0.7011], ["O", 0.8824, 0.8624, 0.9879], ["O", 0.074, 0.8192, 0.6225], ["Zr", 0.7475, 0.4093, 0.7154], ["La", 0.7383, 0.914, 0.7929], ["O", 0.0794, 0.0191, 0.8802], ["O", 0.0844, 0.2494, 0.8101], ["O", 0.5694, 0.4368, 0.724], ["La", 0.7006, 0.3817, 0.6039], ["O", 0.7873, 0.0312, 0.6418], ["Zr", 0.6872, 0.9257, 0.6905], ["O", 0.797, 0.0594, 0.723], ["O", 0.9333, 0.4865, 0.6015], ["O", 0.7605, 0.8949, 0.8642], ["O", 0.2335, 0.0093, 0.9562], ["O", 0.7878, 0.7687, 0.4668], ["O", 0.1233, 0.6291, 0.7307], ["O", 0.9594, 0.2288, 0.9433], ["O", 0.4911, 0.4422, 0.4714], ["O", 0.7089, 0.5249, 0.6598], ["O", 0.2787, 0.2836, 0.6194], ["Zr", 0.7096, 0.9491, 0.5906], ["Zr", 0.419, 0.7049, 0.8378], ["La", 0.2426, 0.6946, 0.66], ["O", 0.2835, 0.0716, 0.8365], ["O", 0.3991, 0.3983, 0.9836], ["O", 0.1033, 0.9652, 0.5444], ["Zr", 0.9446, 0.6182, 0.8421], ["O", 0.8788, 0.7234, 0.7952], ["La", 0.9828, 0.1642, 0.5259], ["O", 0.449, 0.5497, 0.7995], ["O", 0.1749, 0.4893, 0.6495], ["O", 0.7222, 0.2215, 0.8829], ["O", 0.9192, 0.2849, 0.7341], ["O", 0.4114, 0.2797, 0.7517], ["Zr", 0.1616, 0.9706, 0.7167], ["O", 0.6207, 0.628, 0.4413], ["O", 0.3706, 0.8854, 0.4405], ["Zr", 0.4196, 0.1825, 0.5947], ["O", 0.2033, 0.4046, 0.7306], ["O", 0.5483, 0.0395, 0.5684], ["O", 0.7655, 0.5446, 0.5192], ["O", 0.4343, 0.5993, 0.6334], ["La", 0.3894, 0.3947, 0.6823], ["O", 0.8, 0.2348, 0.4652], ["Zr", 0.4149, 0.6308, 0.5689], ["O", 0.538, 0.7997, 0.7999], ["Zr", 0.5408, 0.2323, 0.8912], ["O", 0.2766, 0.3113, 0.4605], ["O", 0.7333, 0.9922, 0.9488], ["O", 0.2818, 0.7974, 0.8726], ["Zr", 0.1675, 0.6742, 0.9068], ["O", 0.5266, 0.3088, 0.5515], ["O", 0.0637, 0.528, 0.893], ["La", 0.9922, 0.8108, 0.5038], ["O", 0.7854, 0.7621, 0.6248], ["O", 0.0666, 0.7266, 0.9586], ["O", 0.3343, 0.1794, 0.5358], ["O", 0.1222, 0.1393, 0.4358], ["O", 0.5209, 0.2767, 0.6357], ["O", 0.9867, 0.4904, 0.4712], ["Zr", 0.9328, 0.4783, 0.5354], ["O", 0.8605, 0.395, 0.9868], ["Zr", 0.2874, 0.2139, 0.796], ["Zr", 0.6698, 0.6938, 0.519], ["O", 0.5636, 0.9477, 0.7352], ["O", 0.4242, 0.1055, 0.9063], ["O", 0.0795, 0.3562, 0.5454], ["O", 0.8877, 0.5246, 0.7325], ["O", 0.9897, 0.6593, 0.5513], ["O", 0.32, 0.4909, 0.5458], ["O", 0.8087, 0.8165, 0.7188], ["O", 0.9588, 0.9958, 0.4656], ["O", 0.4851, 0.7441, 0.5216], ["Zr", 0.2548, 0.5534, 0.7699], ["O", 0.3015, 0.0241, 0.604], ["O", 0.055, 0.8691, 0.7514], ["O", 0.5457, 0.6733, 0.8834], ["O", 0.06, 0.0448, 0.6713], ["O", 0.1864, 0.763, 0.4714], ["O", 0.8267, 0.319, 0.5476], ["Zr", 0.0524, 0.4567, 0.7007], ["O", 0.5559, 0.4198, 0.901], ["O", 0.7645, 0.2866, 0.6682], ["O", 0.101, 0.5554, 0.8108], ["O", 0.4944, 0.723, 0.9588], ["O", 0.9896, 0.6359, 0.6723], ["O", 0.9197, 0.4011, 0.8423], ["La", 0.1494, 0.9015, 0.8247], ["Zr", 0.1064, 0.3447, 0.6089], ["Zr", 0.1217, 0.9967, 0.6066], ["O", 0.308, 0.8656, 0.7034], ["La", 0.8732, 0.064, 0.8912], ["O", 0.2723, 0.5719, 0.9566], ["Zr", 0.2409, 0.103, 0.899], ["La", 0.3584, 0.9287, 0.5367]]}, "structure_after_r2scan": {"lattice_angstrom": [[10.88, 0.0, 0.0], [0.0, 10.88, 0.0], [0.0, 0.0, 32.134]], "sites_fractional": [["Si", 0.0174, 0.0247, 0.4224], ["Si", 0.2225, 0.2323, 0.4202], ["Si", 0.9583, 0.4585, 0.4251], ["Si", 0.262, 0.7807, 0.4296], ["Si", 0.476, 0.9857, 0.4247], ["Si", 0.8114, 0.2889, 0.4211], ["Si", 0.5211, 0.5068, 0.4303], ["Si", 0.7239, 0.7228, 0.4259], ["Si", 0.1159, 0.379, 0.3802], ["Si", 0.371, 0.1244, 0.3799], ["Si", 0.1246, 0.8762, 0.3805], ["Si", 0.3714, 0.6226, 0.3872], ["Si", 0.6322, 0.3704, 0.3839], ["Si", 0.8778, 0.1268, 0.3768], ["Si", 0.6214, 0.8728, 0.3832], ["Si", 0.8715, 0.6189, 0.383], ["Si", 0.0019, 0.2515, 0.3366], ["Si", 0.249, 0.999, 0.3381], ["Si", 0.9971, 0.7472, 0.3406], ["Si", 0.2501, 0.502, 0.341], ["Si", 0.5017, 0.2508, 0.3405], ["Si", 0.7467, 0.9969, 0.3397], ["Si", 0.4959, 0.7462, 0.3412], ["Si", 0.7479, 0.4982, 0.3392], ["Si", 0.125, 0.125, 0.2962], ["Si", 0.375, 0.375, 0.2962], ["Si", 0.125, 0.625, 0.2962], ["Si", 0.375, 0.875, 0.2962], ["Si", 0.625, 0.125, 0.2962], ["Si", 0.875, 0.375, 0.2962], ["Si", 0.625, 0.625, 0.2962], ["Si", 0.875, 0.875, 0.2962], ["Si", 0.0, 0.0, 0.2539], ["Si", 0.25, 0.25, 0.2539], ["Si", 0.0, 0.5, 0.2539], ["Si", 0.25, 0.75, 0.2539], ["Si", 0.5, 0.0, 0.2539], ["Si", 0.75, 0.25, 0.2539], ["Si", 0.5, 0.5, 0.2539], ["Si", 0.75, 0.75, 0.2539], ["Si", 0.125, 0.375, 0.2116], ["Si", 0.375, 0.125, 0.2116], ["Si", 0.125, 0.875, 0.2116], ["Si", 0.375, 0.625, 0.2116], ["Si", 0.625, 0.375, 0.2116], ["Si", 0.875, 0.125, 0.2116], ["Si", 0.625, 0.875, 0.2116], ["Si", 0.875, 0.625, 0.2116], ["Si", 0.0, 0.25, 0.1693], ["Si", 0.25, 0.0, 0.1693], ["Si", 0.0, 0.75, 0.1693], ["Si", 0.25, 0.5, 0.1693], ["Si", 0.5, 0.25, 0.1693], ["Si", 0.75, 0.0, 0.1693], ["Si", 0.5, 0.75, 0.1693], ["Si", 0.75, 0.5, 0.1693], ["Si", 0.125, 0.125, 0.127], ["Si", 0.375, 0.375, 0.127], ["Si", 0.125, 0.625, 0.127], ["Si", 0.375, 0.875, 0.127], ["Si", 0.625, 0.125, 0.127], ["Si", 0.875, 0.375, 0.127], ["Si", 0.625, 0.625, 0.127], ["Si", 0.875, 0.875, 0.127], ["Si", 0.0008, 0.0034, 0.0829], ["Si", 0.2476, 0.2476, 0.0816], ["Si", 0.0073, 0.4944, 0.0834], ["Si", 0.2453, 0.7515, 0.0865], ["Si", 0.5038, 0.0016, 0.0836], ["Si", 0.7499, 0.2471, 0.0841], ["Si", 0.4982, 0.5044, 0.0866], ["Si", 0.7497, 0.7507, 0.0841], ["Si", 0.1228, 0.3694, 0.0352], ["Si", 0.3792, 0.1238, 0.0404], ["Si", 0.1372, 0.8828, 0.0428], ["Si", 0.3729, 0.6311, 0.0461], ["Si", 0.6265, 0.3833, 0.0464], ["Si", 0.87, 0.1222, 0.039], ["Si", 0.6218, 0.8721, 0.04], ["Si", 0.8888, 0.632, 0.0451], ["Si", 0.9581, 0.2701, 0.9924], ["Si", 0.2953, 0.9615, 0.9977], ["Si", 0.002, 0.7687, 0.0003], ["Si", 0.2812, 0.4873, 0.0005], ["Si", 0.4918, 0.2766, 0.0013], ["Si", 0.7748, 0.965, 0.9958], ["Si", 0.4536, 0.7849, 0.0014], ["Si", 0.7655, 0.501, 0.0059], ["O", 0.8426, 0.0906, 0.8143], ["O", 0.0363, 0.7434, 0.8656], ["La", 0.6992, 0.7599, 0.9149], ["O", 0.8044, 0.0219, 0.5467], ["Zr", 0.8766, 0.1281, 0.6806], ["La", 0.8075, 0.4043, 0.9107], ["O", 0.1947, 0.2706, 0.8944], ["O", 0.709, 0.3363, 0.7782], ["O", 0.2911, 0.7335, 0.5779], ["O", 0.9948, 0.2864, 0.6572], ["Zr", 0.3737, 0.3236, 0.5135], ["Zr", 0.4472, 0.5508, 0.9218], ["O", 0.7769, 0.7721, 0.5548], ["Zr", 0.1228, 0.3826, 0.8508], ["Zr", 0.9204, 0.6616, 0.614], ["O", 0.5682, 0.2205, 0.9646], ["Zr", 0.8787, 0.2564, 0.795], ["O", 0.7145, 0.5621, 0.9643], ["O", 0.2719, 0.3747, 0.8124], ["Zr", 0.9334, 0.677, 0.7356], ["O", 0.314, 0.5555, 0.8796], ["O", 0.0429, 0.1295, 0.5941], ["Zr", 0.6002, 0.6492, 0.6429], ["O", 0.2899, 0.7245, 0.7852], ["Zr", 0.5158, 0.3616, 0.7855], ["O", 0.8013, 0.5991, 0.8832], ["O", 0.6013, 0.5816, 0.5777], ["O", 0.5719, 0.8467, 0.6312], ["O", 0.3498, 0.5854, 0.7174], ["Zr", 0.4384, 0.7667, 0.7383], ["La", 0.6639, 0.1445, 0.5137], ["O", 0.1812, 0.0526, 0.7545], ["O", 0.5268, 0.0509, 0.4651], ["O", 0.5161, 0.2581, 0.8357], ["O", 0.571, 0.7057, 0.7002], ["O", 0.8855, 0.861, 0.9917], ["O", 0.062, 0.7963, 0.6243], ["Zr", 0.7314, 0.3868, 0.713], ["La", 0.7291, 0.8952, 0.7898], ["O", 0.0804, 0.0063, 0.8789], ["O", 0.0682, 0.2465, 0.8088], ["O", 0.5536, 0.4073, 0.7226], ["La", 0.6891, 0.357, 0.6033], ["O", 0.772, 0.0085, 0.6398], ["Zr", 0.6816, 0.8906, 0.6872], ["O", 0.7882, 0.026, 0.7213], ["O", 0.8705, 0.4854, 0.5965], ["O", 0.7587, 0.884, 0.8625], ["O", 0.2359, 0.0053, 0.9551], ["O", 0.7751, 0.7646, 0.4704], ["O", 0.1097, 0.5914, 0.7279], ["O", 0.9588, 0.2236, 0.9457], ["O", 0.4852, 0.4397, 0.4724], ["O", 0.6933, 0.5, 0.6607], ["O", 0.273, 0.226, 0.6257], ["Zr", 0.7038, 0.9183, 0.5903], ["Zr", 0.4121, 0.6876, 0.8347], ["La", 0.2235, 0.6567, 0.6592], ["O", 0.2723, 0.0785, 0.8315], ["O", 0.3929, 0.3882, 0.9879], ["O", 0.1027, 0.9331, 0.5442], ["Zr", 0.9377, 0.6029, 0.8418], ["O", 0.8658, 0.6964, 0.7942], ["La", 0.982, 0.1391, 0.5267], ["O", 0.4398, 0.5325, 0.7979], ["O", 0.1754, 0.4443, 0.6512], ["O", 0.732, 0.2168, 0.8898], ["O", 0.9123, 0.2593, 0.7319], ["O", 0.4007, 0.2493, 0.7529], ["Zr", 0.1401, 0.9346, 0.7134], ["O", 0.6154, 0.6229, 0.4397], ["O", 0.3723, 0.8819, 0.4386], ["Zr", 0.4183, 0.1461, 0.5925], ["O", 0.1865, 0.3627, 0.7341], ["O", 0.5491, 0.0145, 0.5661], ["O", 0.7606, 0.5165, 0.5106], ["O", 0.4218, 0.5753, 0.6317], ["La", 0.3799, 0.357, 0.6819], ["O", 0.8115, 0.222, 0.4652], ["Zr", 0.4068, 0.6012, 0.5682], ["O", 0.5275, 0.784, 0.7972], ["Zr", 0.548, 0.225, 0.895], ["O", 0.2776, 0.2981, 0.4596], ["O", 0.734, 0.9797, 0.9485], ["O", 0.2787, 0.7861, 0.8702], ["Zr", 0.1618, 0.6661, 0.9049], ["O", 0.5256, 0.2759, 0.5485], ["O", 0.0574, 0.5164, 0.8939], ["La", 0.9869, 0.7855, 0.5067], ["O", 0.7725, 0.7509, 0.6356], ["O", 0.0648, 0.7229, 0.9585], ["O", 0.3171, 0.1628, 0.5374], ["O", 0.1196, 0.1302, 0.435], ["O", 0.5102, 0.2499, 0.6327], ["O", 0.9912, 0.4897, 0.4723], ["Zr", 0.9224, 0.4553, 0.5368], ["O", 0.863, 0.3904, 0.9913], ["Zr", 0.2471, 0.2024, 0.7854], ["Zr", 0.669, 0.6628, 0.5218], ["O", 0.551, 0.9213, 0.7294], ["O", 0.4234, 0.0979, 0.9034], ["O", 0.0681, 0.3384, 0.5497], ["O", 0.8787, 0.4948, 0.7317], ["O", 0.9955, 0.6305, 0.5526], ["O", 0.3157, 0.4535, 0.5496], ["O", 0.7957, 0.7867, 0.7214], ["O", 0.9621, 0.9742, 0.4645], ["O", 0.4848, 0.7189, 0.5226], ["Zr", 0.2451, 0.5312, 0.7685], ["O", 0.3018, 0.9856, 0.6008], ["O", 0.0428, 0.8317, 0.7503], ["O", 0.5361, 0.6614, 0.8819], ["O", 0.0454, 0.0211, 0.6691], ["O", 0.1943, 0.7601, 0.4729], ["O", 0.8207, 0.2863, 0.5473], ["Zr", 0.039, 0.4195, 0.7009], ["O", 0.5522, 0.4101, 0.9098], ["O", 0.7472, 0.258, 0.6685], ["O", 0.0988, 0.5423, 0.8111], ["O", 0.4927, 0.7155, 0.9588], ["O", 0.9818, 0.596, 0.6668], ["O", 0.9123, 0.3951, 0.8427], ["La", 0.1477, 0.8901, 0.8216], ["Zr", 0.116, 0.3028, 0.6103], ["Zr", 0.1209, 0.9659, 0.6065], ["O", 0.2914, 0.8365, 0.7007], ["La", 0.8727, 0.0514, 0.8889], ["O", 0.2692, 0.5655, 0.9579], ["Zr", 0.2409, 0.0972, 0.8954], ["La", 0.3419, 0.8915, 0.5345]]}, "definitions": "The barrier for holes is the channel's valence edge less the insulator's, and that for electrons is the insulator's conduction edge less the channel's. By our own rule, the glass's valence edge passes over one filled level for every 20 anions, which in oxides usually puts it 0.2 to 0.7 eV under the highest, and with nitrogen can put it further. Its conduction edge passes over up to as many empty levels that are spread over fewer than ten atoms.", "run_times": ["r²SCAN and HSE06 on the channel's crystal in our DFT code (8 atoms): 26 s on 16 vCPUs (Intel Xeon).", "melt, quench and vibrations of the glass with PET-MAD, 6 runs (97 atoms): 1,274 to 2,112 s each on 4 vCPUs (AMD EPYC, Intel Xeon).", "r²SCAN relaxation of the glass in our DFT code, 6 runs (97 atoms): 145 to 419 s each on 16 vCPUs (AMD EPYC).", "levels of the glass in our DFT code, once with HSE06 and twice with dielectric-dependent PBE0, 6 runs (97 atoms): 240 to 477 s each on 16 vCPUs (AMD EPYC, Intel Xeon).", "melt and quench of the insulator on the channel with PET-MAD, 10 runs (218 atoms): 539 to 1,096 s each on 16 vCPUs (AMD EPYC, Intel Xeon).", "r²SCAN relaxation of the stack in our DFT code, 10 runs (218 atoms): 180 to 417 s each on 16 vCPUs (AMD EPYC, Intel Xeon)."]}